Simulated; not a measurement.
{"material": "K on InGaP₂(110)", "family": "semiconductors under one contact", "design": {"semiconductor": "InGaP2", "face": "(110)", "contact": "K"}, "name": "K on InGaP₂(110)", "semiconductor": "InGaP2", "semiconductor_face": "(110)", "contact": "K", "contact_structure": "bcc", "contact_space_group": "Im-3m", "spin": "none, so any magnetic order is left out", "terminating_element": null, "segregated_element": null, "method": "Periodic cells of alternating semiconductor and contact, each with two interfaces and its own orientation of the contact, which takes the strain. The learned potential PET-MAD chose each cell's endings and arrangement. Our DFT code then relaxed all but the semiconductor's middle in r²SCAN (PAW, 480 eV). That build's own runs of the bulk crystals set its energies and levels against tables of the crystals' lattices, energies of formation and HSE06 band edges. Those tables and the comparison with measurements were made beforehand, with older builds of our DFT code. The potential searched cell 1 twice, on slabs with 6 and with 12 Å of the contact, and the first structure was kept unless the second was over 0.02 J/m² lower by that potential. A barrier joins r²SCAN's Fermi level to the bulk's HSE06 band edges through the electrostatic potential in that middle, with spin–orbit coupling in the valence edge. It and the interface energy are means of the cell's two interfaces. The interface energy is against the bulk semiconductor and the strained contact, whose strain energy is the learned potential's, at the chemical potentials given, which are in the middle of any range that is left free, and against the pure element for any added atoms. That with no reservoir has each cell at the potentials that favour it least, of those that the two crystals allow with the difference between the two mixed elements held as given. A relaxation has settled once its forces are under 0.12 eV/Å and the next step promises under 0.03 eV, or once they are under 0.35 eV/Å and two steps have gained under 0.03 eV.", "check_against_measurements": {"summary": "The calculated electron barriers were compared with 84 published values, for cleanly laid metals and a few silicides on 16 semiconductors, and their difference between two semiconductors under one contact was 0.42 eV off (root mean square), or 0.38 eV without two partly finished cases. Diamond, SiC, GaN and ZnO were then set aside, as their barriers had been 0.6 to 1.2 eV off in separate checks of changing the contact, and on the other eleven it was 0.30 eV off, against 0.58 eV for predicting none, with barriers that were 0.16 eV too low on average, and nearly 0.4 eV on ZnS, ZnTe and CdTe. The difference between two contacts on one III–V crystal was worse than predicting none, and so was that between two nitrides or other such compounds on Si or Ge. On Ge, counting a later comparison, six of the seven contacts that were calculated under 0.35 eV measure 0.49 to 0.60. The ordered alloys, InAs, GaSb, AlSb, AlP, BP, BAs, BeTe, CdSe, the polar faces of CdS, compound contacts on any of these but Si and Ge, hole barriers, interface energies and the effect of changing the face are unchecked.", "properties": {"electron barrier": {"bar": "missed, with an error in a change of 0.42 eV, against a bar of 0.40 and 1.50 for predicting no change, once two partly finished cases are counted", "least_change_taken_as_resolved": "0.45 eV"}}, "failed": {"a barrier's change between two contacts on one III–V crystal": "an error in a change of 0.22 eV, against a bar of 0.40 and 0.17 for predicting no change", "a barrier's change between two nitrides or other such compounds on Si or Ge": "an error in a change of 0.36 eV, against a bar of 0.40 and 0.26 for predicting no change"}}, "notes": ["every interface is clean and at 0 K; the search lets the outer 3 to 4 Å of each crystal mix, which for a reactive metal can take up most or all of the contact, as that may be only 11 Å thick", "the search is short and can miss the lowest arrangement, and the barriers have no image lowering or band bending", "the k-mesh is shifted to leave out the zone's centre, so states at a band's very edge aren't sampled; a negative barrier means that the Fermi level lies in the band, and its size is rough", "VASP supplied the band edges' small steps from the k-mesh to the true extrema, and the spin–orbit shift", "the two mixed elements' chemical potentials differ as the energies of formation of InP and GaP do, or as nearly as the contact allows", "InGaP₂ is an ordered crystal, which stands for the alloy with equal parts"], "caution": "Some of these results are doubtful; see the notes after them.", "electron_barrier_eV": 0.84, "hole_barrier_eV": 0.89, "hse06_band_gap_eV": 1.73, "interface_energy_J_per_m2": -0.17, "interface_energy_with_no_reservoir_J_per_m2": -0.13, "values_are": "means over the cells", "cells_without_a_result": 0, "barrier_standard_error_eV": 0.14, "barrier_standard_error_is": "from these cells' scatter", "chemical_potentials_against_the_elements_eV": {"In": -0.35, "Ga": -0.64, "P": -0.35, "K": 0.0}, "cells": [{"contact_face": "(100)", "contact_strains_percent": [5.9, 0.9], "area_angstrom2": 91.5, "formula": "Ga24In28K17P54", "electron_barrier_eV": 0.72, "hole_barrier_eV": 1.01, "interface_energy_J_per_m2": -0.14, "k_mesh": [4, 2, 1], "largest_force_eV_per_angstrom": 0.107, "relaxation_settled": true, "thickest_mixed_layer_angstrom": 2.5, "contact_atoms": 17, "contact_atoms_over_3.6_angstrom_from_the_semiconductors": 0, "structure_from_the_learned_potential": {"lattice_angstrom": [[-8.004, 0.0, 0.0], [-4.002, -11.427, 0.0], [-0.423, 1.621, 36.585]], "species": ["K", "K", "K", "P", "P", "K", "K", "K", "P", "In", "P", "In", "In", "In", "P", "P", "P", "P", "Ga", "Ga", "Ga", "Ga", "In", "In", "In", "In", "P", "P", "P", "P", "Ga", "P", "Ga", "P", "Ga", "P", "Ga", "P", "P", "In", "P", "In", "P", "In", "P", "In", "Ga", "P", "Ga", "P", "Ga", "P", "Ga", "P", "P", "In", "P", "In", "P", "In", "P", "In", "Ga", "P", "Ga", "P", "Ga", "P", "Ga", "P", "P", "In", "P", "In", "P", "In", "P", "In", "Ga", "P", "Ga", "P", "Ga", "P", "Ga", "P", "P", "P", "P", "P", "In", "In", "In", "In", "Ga", "Ga", "Ga", "Ga", "P", "P", "P", "P", "In", "In", "In", "P", "P", "In", "K", "K", "K", "P", "P", "P", "K", "K", "P", "K", "K", "K", "K", "K", "K"], "cartesian_positions_angstrom": [[-5.085, -7.88, -15.266], [-5.015, -2.464, -14.99], [-9.78, -5.601, -14.495], [-7.898, -8.34, -13.766], [-8.305, -2.536, -13.721], [-6.106, -11.103, -13.335], [-6.591, -5.226, -13.117], [-10.317, -10.612, -13.214], [-3.932, -6.903, -12.184], [-2.156, -2.84, -11.985], [-4.276, -1.39, -12.025], [-6.27, -8.105, -11.658], [-9.4, -7.785, -11.636], [-6.814, -2.146, -11.505], [-5.895, -10.201, -10.16], [-6.171, -4.357, -10.127], [-9.862, -9.954, -10.122], [-1.972, -4.45, -10.055], [-4.066, -5.658, -10.122], [-3.976, -0.025, -10.033], [-7.78, -0.047, -10.009], [-7.996, -5.916, -9.932], [-5.96, -8.636, -8.052], [-1.982, -2.843, -8.025], [-6.01, -2.883, -8.013], [-10.028, -8.554, -7.996], [-4.028, -6.972, -8.077], [-4.004, -1.307, -8.02], [-7.975, -1.266, -7.974], [-7.98, -7.078, -7.911], [-8.004, -5.714, -6.003], [-10.005, -10.119, -6.003], [-4.002, -5.714, -6.003], [-6.003, -10.119, -6.003], [-4.002, 0.0, -6.003], [-6.003, -4.406, -6.003], [-0.0, 0.0, -6.003], [-2.001, -4.406, -6.003], [-8.004, -7.021, -4.002], [-10.005, -8.57, -4.002], [-4.002, -7.021, -4.002], [-6.003, -8.57, -4.002], [-4.002, -1.308, -4.002], [-6.003, -2.857, -4.002], [-8.004, -1.308, -4.002], [-2.001, -2.857, -4.002], [-8.004, -5.714, -2.001], [-10.005, -10.119, -2.001], [-4.002, -5.714, -2.001], [-6.003, -10.119, -2.001], [-4.002, 0.0, -2.001], [-6.003, -4.406, -2.001], [-0.0, 0.0, -2.001], [-2.001, -4.406, -2.001], [-8.004, -7.021, 0.0], [-10.005, -8.57, 0.0], [-4.002, -7.021, 0.0], [-6.003, -8.57, 0.0], [-4.002, -1.308, 0.0], [-6.003, -2.857, 0.0], [-8.004, -1.308, 0.0], [-2.001, -2.857, 0.0], [-8.004, -5.714, 2.001], [-10.005, -10.119, 2.001], [-4.002, -5.714, 2.001], [-6.003, -10.119, 2.001], [-4.002, 0.0, 2.001], [-6.003, -4.406, 2.001], [-0.0, 0.0, 2.001], [-2.001, -4.406, 2.001], [-8.004, -7.021, 4.002], [-10.005, -8.57, 4.002], [-4.002, -7.021, 4.002], [-6.003, -8.57, 4.002], [-4.002, -1.308, 4.002], [-6.003, -2.857, 4.002], [-8.004, -1.308, 4.002], [-2.001, -2.857, 4.002], [-8.004, -5.714, 6.003], [-10.005, -10.119, 6.003], [-4.002, -5.714, 6.003], [-6.003, -10.119, 6.003], [-4.002, 0.0, 6.003], [-6.003, -4.406, 6.003], [-0.0, 0.0, 6.003], [-2.001, -4.406, 6.003], [-3.995, -7.055, 7.922], [-7.996, -1.318, 7.98], [-4.026, -1.34, 7.979], [-8.002, -6.959, 8.055], [-9.966, -8.574, 7.986], [-6.042, -8.576, 8.033], [-1.984, -2.881, 8.048], [-6.017, -2.938, 8.067], [-8.023, 0.016, 9.94], [-3.818, -5.855, 9.922], [-4.117, -0.102, 9.984], [-8.003, -5.738, 10.138], [-10.088, -10.024, 10.077], [-6.098, -10.177, 10.063], [-1.995, -4.312, 10.178], [-5.87, -4.501, 10.183], [-10.765, -7.86, 11.495], [-5.577, -2.281, 11.621], [-2.393, -2.232, 11.843], [-7.952, -1.189, 11.912], [-8.214, -7.087, 12.17], [-6.127, -8.556, 12.023], [-9.596, -10.639, 13.146], [-8.065, -4.083, 13.191], [-4.593, -5.286, 13.084], [-4.216, -8.509, 13.668], [-2.824, -2.911, 14.391], [-4.984, -2.38, 14.296], [-1.113, -0.07, 14.599], [-9.928, -6.818, 15.016], [-6.126, -3.694, 15.599], [-5.006, -0.583, 16.919], [-6.116, -7.183, 15.921], [-8.667, -3.197, 17.166], [-4.112, -4.161, 17.854], [-1.192, 0.369, 19.748], [-9.127, -7.702, 19.698]]}, "structure_relaxed_in_r2scan": {"lattice_angstrom": [[-8.004, 0.0, 0.0], [-4.002, -11.427, 0.0], [-0.489, 1.58, 36.618]], "species": ["K", "K", "K", "P", "P", "K", "K", "K", "P", "In", "P", "In", "In", "In", "P", "P", "P", "P", "Ga", "Ga", "Ga", "Ga", "In", "In", "In", "In", "P", "P", "P", "P", "Ga", "P", "Ga", "P", "Ga", "P", "Ga", "P", "P", "In", "P", "In", "P", "In", "P", "In", "Ga", "P", "Ga", "P", "Ga", "P", "Ga", "P", "P", "In", "P", "In", "P", "In", "P", "In", "Ga", "P", "Ga", "P", "Ga", "P", "Ga", "P", "P", "In", "P", "In", "P", "In", "P", "In", "Ga", "P", "Ga", "P", "Ga", "P", "Ga", "P", "P", "P", "P", "P", "In", "In", "In", "In", "Ga", "Ga", "Ga", "Ga", "P", "P", "P", "P", "In", "In", "In", "P", "P", "In", "K", "K", "K", "P", "P", "P", "K", "K", "P", "K", "K", "K", "K", "K", "K"], "cartesian_positions_angstrom": [[-5.1, -7.83, -15.27], [-5.092, -2.451, -15.012], [-9.756, -5.614, -14.53], [-7.879, -8.304, -13.706], [-8.307, -2.533, -13.666], [-6.117, -11.098, -13.357], [-6.554, -5.229, -13.123], [-10.31, -10.574, -13.227], [-3.897, -6.876, -12.194], [-2.192, -2.864, -11.978], [-4.297, -1.392, -12.045], [-6.19, -8.109, -11.644], [-9.411, -7.732, -11.619], [-6.797, -2.164, -11.483], [-5.881, -10.231, -10.16], [-6.186, -4.376, -10.118], [-9.868, -9.955, -10.128], [-2.0, -4.412, -10.01], [-4.073, -5.65, -10.137], [-3.984, -0.021, -10.055], [-7.766, -0.082, -10.004], [-8.047, -5.941, -9.98], [-5.962, -8.639, -8.072], [-1.999, -2.82, -8.009], [-6.014, -2.896, -8.02], [-10.024, -8.558, -8.004], [-4.028, -6.98, -8.076], [-4.021, -1.299, -8.021], [-7.976, -1.285, -7.952], [-7.981, -7.077, -7.915], [-8.004, -5.714, -6.003], [-10.005, -10.119, -6.003], [-4.002, -5.714, -6.003], [-6.003, -10.119, -6.003], [-4.002, 0.0, -6.003], [-6.003, -4.406, -6.003], [0.0, 0.0, -6.003], [-2.001, -4.406, -6.003], [-8.004, -7.021, -4.002], [-10.005, -8.57, -4.002], [-4.002, -7.021, -4.002], [-6.003, -8.57, -4.002], [-4.002, -1.308, -4.002], [-6.003, -2.857, -4.002], [-8.004, -1.308, -4.002], [-2.001, -2.857, -4.002], [-8.004, -5.714, -2.001], [-10.005, -10.119, -2.001], [-4.002, -5.714, -2.001], [-6.003, -10.119, -2.001], [-4.002, 0.0, -2.001], [-6.003, -4.406, -2.001], [0.0, 0.0, -2.001], [-2.001, -4.406, -2.001], [-8.004, -7.021, 0.0], [-10.005, -8.57, 0.0], [-4.002, -7.021, 0.0], [-6.003, -8.57, 0.0], [-4.002, -1.308, 0.0], [-6.003, -2.857, 0.0], [-8.004, -1.308, 0.0], [-2.001, -2.857, 0.0], [-8.004, -5.714, 2.001], [-10.005, -10.119, 2.001], [-4.002, -5.714, 2.001], [-6.003, -10.119, 2.001], [-4.002, 0.0, 2.001], [-6.003, -4.406, 2.001], [0.0, 0.0, 2.001], [-2.001, -4.406, 2.001], [-8.004, -7.021, 4.002], [-10.005, -8.57, 4.002], [-4.002, -7.021, 4.002], [-6.003, -8.57, 4.002], [-4.002, -1.308, 4.002], [-6.003, -2.857, 4.002], [-8.004, -1.308, 4.002], [-2.001, -2.857, 4.002], [-8.004, -5.714, 6.003], [-10.005, -10.119, 6.003], [-4.002, -5.714, 6.003], [-6.003, -10.119, 6.003], [-4.002, 0.0, 6.003], [-6.003, -4.406, 6.003], [0.0, 0.0, 6.003], [-2.001, -4.406, 6.003], [-4.001, -7.056, 7.917], [-7.991, -1.313, 7.989], [-4.029, -1.341, 7.971], [-8.004, -6.962, 8.051], [-9.968, -8.568, 7.986], [-6.049, -8.576, 8.036], [-1.984, -2.868, 8.038], [-6.013, -2.942, 8.076], [-8.031, 0.035, 9.962], [-3.803, -5.849, 9.929], [-4.14, -0.114, 10.003], [-7.991, -5.734, 10.136], [-10.098, -10.008, 10.069], [-6.116, -10.169, 10.066], [-1.973, -4.307, 10.149], [-5.858, -4.481, 10.19], [-10.761, -7.862, 11.478], [-5.54, -2.241, 11.636], [-2.302, -2.278, 11.841], [-7.921, -1.178, 11.925], [-8.248, -7.067, 12.164], [-6.191, -8.579, 12.049], [-9.639, -10.614, 13.2], [-7.978, -4.093, 13.205], [-4.61, -5.267, 13.101], [-4.228, -8.478, 13.619], [-2.758, -2.989, 14.345], [-4.877, -2.302, 14.258], [-1.218, -0.056, 14.579], [-9.948, -6.802, 15.032], [-6.028, -3.58, 15.59], [-5.054, -0.618, 16.953], [-6.091, -7.2, 15.97], [-8.625, -3.223, 17.154], [-4.132, -4.21, 17.923], [-1.23, 0.317, 19.838], [-9.155, -7.675, 19.733]]}}, {"contact_face": "(110)", "contact_strains_percent": [7.0, 5.9], "area_angstrom2": 45.7, "formula": "Ga12In13K12P25", "electron_barrier_eV": 1.12, "hole_barrier_eV": 0.61, "interface_energy_J_per_m2": -0.25, "rough_electron_barriers_at_the_semiconductors_upper_and_lower_faces_from_the_field_in_its_middle_eV": [1.3, 0.93], "k_mesh": [6, 4, 1], "largest_force_eV_per_angstrom": 0.104, "relaxation_settled": true, "thickest_mixed_layer_angstrom": 3.2, "contact_atoms": 12, "contact_atoms_over_3.6_angstrom_from_the_semiconductors": 2, "structure_from_the_learned_potential": {"lattice_angstrom": [[0.0, 5.714, 0.0], [-8.004, 0.0, 0.0], [2.232, -0.4, 39.535]], "species": ["P", "In", "K", "K", "K", "In", "P", "P", "Ga", "Ga", "In", "In", "P", "P", "Ga", "P", "Ga", "P", "P", "In", "P", "In", "Ga", "P", "Ga", "P", "P", "In", "P", "In", "Ga", "P", "Ga", "P", "P", "In", "P", "In", "Ga", "P", "Ga", "P", "P", "P", "In", "In", "Ga", "Ga", "P", "P", "In", "K", "K", "K", "P", "P", "K", "K", "K", "K", "K", "K"], "cartesian_positions_angstrom": [[-0.9, 4.078, -14.937], [-6.442, 4.103, -14.543], [-4.158, 1.273, -13.104], [-0.02, 1.282, -12.897], [-1.925, 4.022, -11.784], [-6.014, 4.137, -11.448], [-2.01, 1.21, -10.287], [-5.994, 1.583, -10.16], [-4.144, 5.696, -9.976], [-7.86, 5.755, -9.889], [-2.011, 2.746, -8.139], [-5.988, 2.896, -7.978], [-0.021, 4.403, -7.965], [-3.974, 4.422, -7.977], [-4.002, 0.0, -6.003], [-6.003, 1.308, -6.003], [0.0, 0.0, -6.003], [-2.001, 1.308, -6.003], [-4.002, 4.406, -4.002], [-6.003, 2.857, -4.002], [0.0, 4.406, -4.002], [-2.001, 2.857, -4.002], [-4.002, 0.0, -2.001], [-6.003, 1.308, -2.001], [0.0, 0.0, -2.001], [-2.001, 1.308, -2.001], [-4.002, 4.406, 0.0], [-6.003, 2.857, 0.0], [0.0, 4.406, 0.0], [-2.001, 2.857, 0.0], [-4.002, 0.0, 2.001], [-6.003, 1.308, 2.001], [0.0, 0.0, 2.001], [-2.001, 1.308, 2.001], [-4.002, 4.406, 4.002], [-6.003, 2.857, 4.002], [0.0, 4.406, 4.002], [-2.001, 2.857, 4.002], [-4.002, 0.0, 6.003], [-6.003, 1.308, 6.003], [0.0, 0.0, 6.003], [-2.001, 1.308, 6.003], [-3.986, 4.393, 7.966], [-0.025, 4.372, 8.006], [-5.983, 2.864, 7.989], [-2.044, 2.741, 8.108], [-7.976, 0.385, 9.547], [-4.151, 5.611, 9.952], [-5.974, 1.501, 10.17], [-2.037, 1.221, 10.327], [-5.251, 3.789, 11.749], [-1.491, 3.978, 11.7], [-7.571, 1.393, 12.982], [-3.758, 0.663, 13.166], [-6.707, 4.303, 13.852], [-4.64, 3.38, 14.283], [-5.634, 0.676, 16.227], [-1.617, 3.78, 15.956], [-5.621, 3.655, 20.061], [-1.683, 0.869, 19.455], [-5.81, 0.821, 23.084], [-1.327, 3.727, 22.983]]}, "structure_relaxed_in_r2scan": {"lattice_angstrom": [[0.0, 5.714, 0.0], [-8.004, 0.0, 0.0], [2.207, -0.388, 39.594]], "species": ["P", "In", "K", "K", "K", "In", "P", "P", "Ga", "Ga", "In", "In", "P", "P", "Ga", "P", "Ga", "P", "P", "In", "P", "In", "Ga", "P", "Ga", "P", "P", "In", "P", "In", "Ga", "P", "Ga", "P", "P", "In", "P", "In", "Ga", "P", "Ga", "P", "P", "P", "In", "In", "Ga", "Ga", "P", "P", "In", "K", "K", "K", "P", "P", "K", "K", "K", "K", "K", "K"], "cartesian_positions_angstrom": [[-0.831, 4.079, -14.902], [-6.41, 4.067, -14.391], [-4.15, 1.255, -13.053], [0.004, 1.25, -12.944], [-1.932, 4.001, -11.786], [-5.995, 4.111, -11.362], [-2.005, 1.178, -10.308], [-5.993, 1.601, -10.2], [-4.148, 5.701, -9.947], [-7.841, 5.718, -9.912], [-2.007, 2.719, -8.148], [-5.997, 2.89, -7.982], [-0.033, 4.391, -7.955], [-3.968, 4.4, -7.963], [-4.002, 0.0, -6.003], [-6.003, 1.308, -6.003], [0.0, 0.0, -6.003], [-2.001, 1.308, -6.003], [-4.002, 4.406, -4.002], [-6.003, 2.857, -4.002], [0.0, 4.406, -4.002], [-2.001, 2.857, -4.002], [-4.002, 0.0, -2.001], [-6.003, 1.308, -2.001], [0.0, 0.0, -2.001], [-2.001, 1.308, -2.001], [-4.002, 4.406, 0.0], [-6.003, 2.857, 0.0], [0.0, 4.406, 0.0], [-2.001, 2.857, 0.0], [-4.002, 0.0, 2.001], [-6.003, 1.308, 2.001], [0.0, 0.0, 2.001], [-2.001, 1.308, 2.001], [-4.002, 4.406, 4.002], [-6.003, 2.857, 4.002], [0.0, 4.406, 4.002], [-2.001, 2.857, 4.002], [-4.002, 0.0, 6.003], [-6.003, 1.308, 6.003], [0.0, 0.0, 6.003], [-2.001, 1.308, 6.003], [-3.976, 4.386, 7.962], [-0.047, 4.382, 7.953], [-6.013, 2.888, 7.984], [-2.011, 2.698, 8.173], [-7.878, -0.06, 9.949], [-4.207, 5.677, 9.947], [-6.035, 1.575, 10.168], [-2.027, 1.14, 10.336], [-6.052, 4.066, 11.413], [-2.164, 3.944, 11.836], [-7.806, 1.189, 12.932], [-4.236, 1.132, 13.024], [-6.213, 3.961, 14.124], [-4.159, 3.875, 15.015], [-5.433, 0.962, 16.113], [-1.24, 3.856, 15.917], [-5.411, 3.751, 19.202], [-1.592, 0.884, 19.435], [-5.785, 0.822, 22.991], [-1.305, 3.708, 23.059]]}}, {"contact_face": "(100)", "contact_strains_percent": [7.0, -0.1], "area_angstrom2": 91.5, "formula": "Ga24In26K19P52", "electron_barrier_eV": 0.69, "hole_barrier_eV": 1.05, "interface_energy_J_per_m2": -0.12, "rough_electron_barriers_at_the_semiconductors_upper_and_lower_faces_from_the_field_in_its_middle_eV": [0.46, 0.92], "k_mesh": [6, 2, 1], "largest_force_eV_per_angstrom": 0.087, "relaxation_settled": true, "thickest_mixed_layer_angstrom": 2.5, "contact_atoms": 19, "contact_atoms_over_3.6_angstrom_from_the_semiconductors": 2, "structure_from_the_learned_potential": {"lattice_angstrom": [[0.0, 5.714, 0.0], [-16.008, 0.0, 0.0], [7.019, 0.855, 37.274]], "species": ["K", "K", "K", "K", "P", "P", "K", "K", "K", "K", "P", "P", "In", "In", "In", "In", "P", "P", "P", "Ga", "P", "Ga", "Ga", "Ga", "In", "In", "In", "In", "P", "P", "P", "P", "Ga", "P", "Ga", "P", "Ga", "P", "Ga", "P", "P", "In", "P", "In", "P", "In", "P", "In", "Ga", "P", "Ga", "P", "Ga", "P", "Ga", "P", "P", "In", "P", "In", "P", "In", "P", "In", "Ga", "P", "Ga", "P", "Ga", "P", "Ga", "P", "P", "In", "P", "In", "P", "In", "P", "In", "Ga", "P", "Ga", "P", "Ga", "P", "Ga", "P", "P", "P", "P", "P", "In", "In", "In", "In", "Ga", "Ga", "Ga", "Ga", "P", "P", "P", "P", "K", "In", "In", "P", "P", "K", "K", "K", "K", "P", "P", "K", "K", "K", "K", "K", "K"], "cartesian_positions_angstrom": [[-3.559, 3.396, -16.943], [-11.228, 3.304, -16.837], [-15.179, 3.473, -15.15], [-7.169, 3.442, -15.006], [-12.029, 3.254, -13.758], [-4.03, 3.261, -13.762], [-2.063, 0.592, -13.638], [-10.058, 0.578, -13.622], [-13.534, 0.484, -13.327], [-5.516, 0.487, -13.267], [-15.986, 4.453, -12.094], [-7.979, 4.454, -12.061], [-2.442, 3.493, -11.65], [-10.452, 3.491, -11.64], [-13.568, 3.437, -11.567], [-5.552, 3.445, -11.541], [-2.096, 1.336, -10.175], [-10.102, 1.338, -10.165], [-13.914, 1.315, -10.104], [-0.005, 5.798, -10.114], [-5.908, 1.318, -10.09], [-8.011, 5.806, -10.095], [-11.999, 5.52, -9.958], [-3.994, 5.525, -9.946], [-1.976, 2.82, -8.046], [-9.985, 2.825, -8.041], [-14.023, 2.85, -8.017], [-6.018, 2.855, -8.009], [-0.005, 4.461, -8.076], [-8.009, 4.462, -8.068], [-11.995, 4.372, -7.916], [-3.985, 4.368, -7.912], [-12.006, 0.0, -6.003], [-14.007, 1.308, -6.003], [-8.004, 0.0, -6.003], [-10.005, 1.308, -6.003], [-4.002, 0.0, -6.003], [-6.003, 1.308, -6.003], [0.0, 0.0, -6.003], [-2.001, 1.308, -6.003], [-12.006, 4.406, -4.002], [-14.007, 2.857, -4.002], [-8.004, 4.406, -4.002], [-10.005, 2.857, -4.002], [-4.002, 4.406, -4.002], [-6.003, 2.857, -4.002], [0.0, 4.406, -4.002], [-2.001, 2.857, -4.002], [-12.006, 0.0, -2.001], [-14.007, 1.308, -2.001], [-8.004, 0.0, -2.001], [-10.005, 1.308, -2.001], [-4.002, 0.0, -2.001], [-6.003, 1.308, -2.001], [0.0, 0.0, -2.001], [-2.001, 1.308, -2.001], [-12.006, 4.406, 0.0], [-14.007, 2.857, 0.0], [-8.004, 4.406, 0.0], [-10.005, 2.857, 0.0], [-4.002, 4.406, 0.0], [-6.003, 2.857, 0.0], [0.0, 4.406, 0.0], [-2.001, 2.857, 0.0], [-12.006, 0.0, 2.001], [-14.007, 1.308, 2.001], [-8.004, 0.0, 2.001], [-10.005, 1.308, 2.001], [-4.002, 0.0, 2.001], [-6.003, 1.308, 2.001], [0.0, 0.0, 2.001], [-2.001, 1.308, 2.001], [-12.006, 4.406, 4.002], [-14.007, 2.857, 4.002], [-8.004, 4.406, 4.002], [-10.005, 2.857, 4.002], [-4.002, 4.406, 4.002], [-6.003, 2.857, 4.002], [0.0, 4.406, 4.002], [-2.001, 2.857, 4.002], [-12.006, 0.0, 6.003], [-14.007, 1.308, 6.003], [-8.004, 0.0, 6.003], [-10.005, 1.308, 6.003], [-4.002, 0.0, 6.003], [-6.003, 1.308, 6.003], [0.0, 0.0, 6.003], [-2.001, 1.308, 6.003], [-4.014, 4.293, 7.909], [-12.026, 4.368, 7.914], [-15.962, 4.436, 8.029], [-8.047, 4.444, 8.058], [-10.026, 2.829, 8.025], [-1.897, 2.83, 8.05], [-14.007, 2.787, 8.071], [-6.114, 2.82, 8.07], [-4.021, 0.406, 9.322], [-12.038, 5.578, 9.904], [-0.052, 5.716, 10.05], [-8.004, 5.699, 10.12], [-10.093, 1.322, 10.1], [-2.077, 1.335, 10.158], [-13.933, 1.346, 10.202], [-5.927, 1.352, 10.197], [-3.697, 3.826, 11.351], [-13.425, 3.628, 11.73], [-10.431, 3.394, 11.653], [-16.033, 4.059, 11.82], [-8.229, 4.546, 12.189], [-7.069, 1.655, 13.07], [-15.158, 1.218, 13.16], [-11.18, 0.408, 13.073], [-2.466, 1.443, 13.319], [-1.129, 4.353, 13.726], [-12.063, 3.168, 13.953], [-3.477, 4.303, 16.025], [-14.639, 4.151, 15.641], [-9.062, 4.096, 15.208], [-7.159, 1.316, 18.32], [-0.724, 1.344, 18.688], [-11.76, 1.522, 16.89]]}, "structure_relaxed_in_r2scan": {"lattice_angstrom": [[0.0, 5.714, 0.0], [-16.008, 0.0, 0.0], [7.099, 0.853, 37.308]], "species": ["K", "K", "K", "K", "P", "P", "K", "K", "K", "K", "P", "P", "In", "In", "In", "In", "P", "P", "P", "Ga", "P", "Ga", "Ga", "Ga", "In", "In", "In", "In", "P", "P", "P", "P", "Ga", "P", "Ga", "P", "Ga", "P", "Ga", "P", "P", "In", "P", "In", "P", "In", "P", "In", "Ga", "P", "Ga", "P", "Ga", "P", "Ga", "P", "P", "In", "P", "In", "P", "In", "P", "In", "Ga", "P", "Ga", "P", "Ga", "P", "Ga", "P", "P", "In", "P", "In", "P", "In", "P", "In", "Ga", "P", "Ga", "P", "Ga", "P", "Ga", "P", "P", "P", "P", "P", "In", "In", "In", "In", "Ga", "Ga", "Ga", "Ga", "P", "P", "P", "P", "K", "In", "In", "P", "P", "K", "K", "K", "K", "P", "P", "K", "K", "K", "K", "K", "K"], "cartesian_positions_angstrom": [[-3.497, 3.418, -16.915], [-11.269, 3.298, -16.792], [-15.161, 3.478, -15.14], [-7.159, 3.44, -14.996], [-12.019, 3.256, -13.717], [-4.023, 3.265, -13.741], [-2.051, 0.577, -13.643], [-10.085, 0.546, -13.623], [-13.575, 0.503, -13.328], [-5.552, 0.502, -13.281], [-15.979, 4.442, -12.053], [-7.974, 4.44, -12.027], [-2.406, 3.493, -11.645], [-10.407, 3.475, -11.635], [-13.572, 3.46, -11.546], [-5.559, 3.468, -11.525], [-2.086, 1.339, -10.154], [-10.094, 1.329, -10.141], [-13.921, 1.33, -10.09], [-0.001, 5.804, -10.113], [-5.912, 1.328, -10.083], [-8.006, 5.807, -10.095], [-12.012, 5.497, -9.997], [-3.994, 5.507, -9.991], [-1.978, 2.827, -8.046], [-9.99, 2.827, -8.042], [-14.024, 2.851, -8.018], [-6.017, 2.854, -8.014], [-0.004, 4.459, -8.058], [-8.009, 4.454, -8.051], [-11.998, 4.372, -7.917], [-3.989, 4.372, -7.919], [-12.006, 0.0, -6.003], [-14.007, 1.308, -6.003], [-8.004, 0.0, -6.003], [-10.005, 1.308, -6.003], [-4.002, 0.0, -6.003], [-6.003, 1.308, -6.003], [0.0, 0.0, -6.003], [-2.001, 1.308, -6.003], [-12.006, 4.406, -4.002], [-14.007, 2.857, -4.002], [-8.004, 4.406, -4.002], [-10.005, 2.857, -4.002], [-4.002, 4.406, -4.002], [-6.003, 2.857, -4.002], [0.0, 4.406, -4.002], [-2.001, 2.857, -4.002], [-12.006, 0.0, -2.001], [-14.007, 1.308, -2.001], [-8.004, 0.0, -2.001], [-10.005, 1.308, -2.001], [-4.002, 0.0, -2.001], [-6.003, 1.308, -2.001], [0.0, 0.0, -2.001], [-2.001, 1.308, -2.001], [-12.006, 4.406, 0.0], [-14.007, 2.857, 0.0], [-8.004, 4.406, 0.0], [-10.005, 2.857, 0.0], [-4.002, 4.406, 0.0], [-6.003, 2.857, 0.0], [0.0, 4.406, 0.0], [-2.001, 2.857, 0.0], [-12.006, 0.0, 2.001], [-14.007, 1.308, 2.001], [-8.004, 0.0, 2.001], [-10.005, 1.308, 2.001], [-4.002, 0.0, 2.001], [-6.003, 1.308, 2.001], [0.0, 0.0, 2.001], [-2.001, 1.308, 2.001], [-12.006, 4.406, 4.002], [-14.007, 2.857, 4.002], [-8.004, 4.406, 4.002], [-10.005, 2.857, 4.002], [-4.002, 4.406, 4.002], [-6.003, 2.857, 4.002], [0.0, 4.406, 4.002], [-2.001, 2.857, 4.002], [-12.006, 0.0, 6.003], [-14.007, 1.308, 6.003], [-8.004, 0.0, 6.003], [-10.005, 1.308, 6.003], [-4.002, 0.0, 6.003], [-6.003, 1.308, 6.003], [0.0, 0.0, 6.003], [-2.001, 1.308, 6.003], [-4.017, 4.299, 7.925], [-12.029, 4.379, 7.912], [-15.972, 4.444, 8.028], [-8.059, 4.438, 8.05], [-10.042, 2.824, 8.032], [-1.904, 2.832, 8.056], [-14.008, 2.808, 8.044], [-6.119, 2.825, 8.068], [-4.032, 0.423, 9.332], [-12.093, 5.582, 9.925], [-0.059, 5.735, 10.054], [-8.009, 5.692, 10.115], [-10.115, 1.306, 10.092], [-2.082, 1.355, 10.169], [-13.955, 1.389, 10.162], [-5.953, 1.362, 10.194], [-3.752, 3.814, 11.372], [-13.439, 3.661, 11.64], [-10.383, 3.324, 11.699], [-16.071, 4.03, 11.773], [-8.25, 4.551, 12.16], [-7.026, 1.651, 13.118], [-15.115, 1.224, 13.174], [-11.16, 0.386, 13.118], [-2.458, 1.434, 13.392], [-1.039, 4.349, 13.71], [-12.063, 3.183, 13.84], [-3.432, 4.309, 16.04], [-14.586, 4.104, 15.708], [-9.02, 4.11, 15.265], [-7.133, 1.327, 18.341], [-0.674, 1.35, 18.723], [-11.74, 1.589, 16.944]]}}], "notes_on_the_results": {"notes": ["in cell 1 none of the contact's atoms is clear of the semiconductor's, so the Fermi level is the reacted layer's, which needn't be a metal", "in all of its cells the two crystals have mixed, so the interface isn't abrupt: the barrier there is that of the mixed layer found, and not of the contact's own crystal and face, and the interface energy includes the heat of that reaction, as far as this thin cell and short search let it go", "the search could add or remove atoms at the chemical potentials given, as if from a reservoir, and the interface energy includes what that gained; had the two crystals been their only source, with pure elements left over or the alloy's proportions shifted, the same cells would give −0.13 J/m², or less if those elements reacted in turn", "in cells 1 and 3 the thin contact has sheared, changed its structure or lost its order, as most atoms in its middle have left its crystal's sites, and the interface energy includes what that gained"]}, "run_times": ["structure search with the learned potential PET-MAD, 4 runs (62 to 123 atoms): 264 to 524 s each on 16 vCPUs (Intel Xeon).", "r²SCAN relaxation in our DFT code, 2 runs (62 to 121 atoms): 116 to 123 s each on 16 vCPUs (AMD EPYC, Intel Xeon).", "r²SCAN single point in our DFT code (62 atoms): 288 s on 16 vCPUs (Intel Xeon).", "r²SCAN single point in our DFT code (121 atoms): 288 s on 16 vCPUs (Intel Xeon).", "structure search with the learned potential PET-MAD (123 atoms): 698 s on 16 vCPUs (AMD EPYC).", "r²SCAN relaxation of a contact's cell in our DFT code (123 atoms): 637 s on 16 vCPUs (Intel Xeon).", "r²SCAN single point of a contact's cell in our DFT code (123 atoms): 270 s on 16 vCPUs (Intel Xeon).", "r²SCAN single point of the bulk semiconductor in our DFT code (4 atoms): 4 s on 16 vCPUs (AMD EPYC).", "r²SCAN single points of the bulk references in our DFT code, 4 runs (1 to 4 atoms): 4 to 11 s each on 8 vCPUs (AMD EPYC, Intel Xeon).", "r²SCAN single points of the bulk references in our DFT code (1 atoms): 5 s on 16 vCPUs (AMD EPYC)."]}